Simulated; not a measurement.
{"formula": "Sc2PdAl3", "space_group": "R-3m", "property": "plasma frequency and Fermi velocity", "method": {"name": "r²SCAN", "program": "The DFT code and BoltzTraP2 26.3.1", "known_error": "In our tests on 28 metals, its plasma frequencies missed the measured ones by 13% in the median and were mostly too high, most of all in the magnets Fe and FeSn, at 1.7 and 2.6 times the measured."}, "notes": ["BoltzTraP2 interpolated the bands from 231 irreducible k-points. The sums over the Fermi surface are at 300 K, without spin–orbit coupling. The plasma frequency is Drude's, unscreened. All electrons are taken to have one mean free path λ, which isn't calculated. Correlations that make electrons heavier are left out."], "structure": {"cell": {"a": 5.351, "c": 12.672}, "sites": [["Sc", "6c", 0, 0, 0.3752], ["Pd", "3a", 0, 0, 0], ["Al", "9d", 0.5, 0, 0.5]], "relaxed_in": "r²SCAN", "starting_structure": "a calculated one from the Alexandria database"}, "values": {"plasma_frequency_eV": 4.4, "rms_fermi_velocity_1e5_m_per_s": 4.56, "resistivity_times_mean_free_path_1e-16_ohm_m2": 12.4, "lowest_plasma_frequency_eV": 4.29, "highest_plasma_frequency_eV": 4.62, "resistivity_times_mean_free_path_along_best_axis_1e-16_ohm_m2": 10.9, "resistivity_times_mean_free_path_along_worst_axis_1e-16_ohm_m2": 13.2}, "ground_state": {"method": "r²SCAN", "program": "dft", "energy_above_hull_meV_per_atom": 0, "magnetic_order": "none"}, "notes_on_the_results": {"notes": ["The plasma frequency is 4.29 eV in the ab plane and 4.62 along c, with a root mean square of 4.40. On their own k-mesh, these sums have 0.62 states per eV and atom at the Fermi level.", "The resistivity times λ is 13.2 × 10⁻¹⁶ Ω m² in the ab plane and 10.9 along c, with a harmonic mean of 12.4."]}, "run_times": {"this_property": ["r²SCAN single point with band energies, 3 runs (6 atoms, 432 k-points): from 5 s (bands at 85 k-points) to 15 s (bands at 320 k-points) on 4 vCPUs (AMD EPYC), summing to 28 s.", "BoltzTraP2, band interpolation and Boltzmann transport, 2 runs (6 atoms, 5 bands): 6 s (85 irreducible k-points) and 8 s (231 irreducible k-points) on 4 vCPUs (AMD EPYC).", "Together these used 2.8 vCPU-minutes."]}}